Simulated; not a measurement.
{"formula": "Mg4Pd5Ag", "space_group": "P4/mmm", "property": "orbital make-up of the electronic states", "method": {"name": "r²SCAN, with Löwdin's projections of the states", "program": "our DFT code", "known_error": "In our tests on 61 crystals, our DFT code and VASP agreed within 0.05 eV on a centre and 1 point on a share nine times in ten, but another choice of orbitals often changes a share by 10 to 60% of itself, and typically moves a centre by 0.1 eV, or by 0.3 for an early metal's d and 0.7 for a metal's p."}, "notes": ["Our DFT code projects the states on free atoms' orbitals, made orthogonal by Löwdin's method, and our own script averages over energy, so counts and shares are approximate.", "A shell's centre is the mean energy of the middle 80% of its filled states, over all its element's atoms, and its marks are the means around their 10% and 90% points. Its count includes its share of the bonds, so a formally empty shell has one too.", "Energies are from the Fermi level, and states are counted down to −12 eV. A shell may have gaps between its marks, so its centre is a mean and needn't be a level. Weight in a distant band can pull a mark far out, and the centre too.", "Densities of states are of both spins, and are converged to about 5%, except beside narrow peaks and in dips. Those at the Fermi level are averaged over about 0.1 eV, so beside a steep edge they take in its tail."], "caution": "Some of these results are doubtful; see the notes after them.", "structure": {"cell": {"a": 3.196, "c": 15.408}, "sites": [["Mg", "2g", 0, 0, 0.0998], ["Mg", "2g", 0, 0, 0.3009], ["Pd", "1c", 0.5, 0.5, 0], ["Pd", "2h", 0.5, 0.5, 0.1987], ["Pd", "2h", 0.5, 0.5, 0.3941], ["Ag", "1b", 0, 0, 0.5]], "relaxed_in": "r²SCAN", "starting_structure": "a calculated one from the Alexandria database"}, "values": {"filled_shells": {"Pd 4d": {"electrons_per_atom": 9.6, "centre_eV": -3.05, "lower_mark_eV": -4.5, "upper_mark_eV": -1.8}, "Ag 4d": {"electrons_per_atom": 9.9, "centre_eV": -4.5, "lower_mark_eV": -5.5, "upper_mark_eV": -2.3}}, "states_at_the_fermi_level_per_eV_per_atom": 0.29, "mean_states_per_eV_per_atom_in_ranges_from_the_fermi_level": {"−1.5 to 0 eV": 0.3, "−0.3 to 0 eV": 0.28, "0 to 0.3 eV": 0.3, "0 to 1.5 eV": 0.31}, "shares_at_the_fermi_level_percent": {"Pd 4d": 26, "Ag 4d": 1, "the rest": 73}, "states_at_the_fermi_level_per_eV_per_atom_of_its_element": {"Pd 4d": 0.15, "Ag 4d": 0.041}}, "ground_state": {"method": "r²SCAN", "program": "our DFT code", "energy_above_hull_meV_per_atom": 13, "magnetic_order": "none"}, "notes_on_the_results": {"notes": ["Within 1.5 eV of the Fermi level the density of states, per eV and atom and averaged over about 0.1 eV, is highest (0.77) at the lower end of that range. Within 1.5 eV of the Fermi level it is lowest (0.20) at −0.60 eV.", "The rest of the states lies in shells that aren't named, such as most elements' outer s, or in no orbital, as between the atoms. At the Fermi level it is so large that the named shells are a poor description. Most metals' empty p shells aren't projected on, so their neighbours' counts and shares take in part of that weight."]}, "run_times": {"this_property": ["Our DFT code, r²SCAN single point with density of states (10 atoms, 363 k-points, 2,205-point k-mesh for the density of states): 16 s on 16 vCPUs (AMD EPYC)."]}}